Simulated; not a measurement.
{"formula": "CuGaCl4", "space_group": "P-42c", "property": "quasiparticle band gap", "method": {"name": "G₀W₀ from r²SCAN with the DFT code's correction for the incomplete basis, without phonons or spin–orbit coupling, but for the values that name the coupling", "program": "The DFT code, with the basis correction from", "known_error": "In our tests on 40 compounds of Cu, G₀W₀ from r²SCAN with the basis correction and the self-energy's diagonal alone missed 26 measured band gaps by 0.3 eV on average (by 14% in the median) and by 0.8 at worst, and was too wide in 6 and too narrow in 20. It lay from 0.19 eV below to 0.78 eV above the 14 measured optical gaps, which excitons can lower, and differed from them by 7% in the median. Spin–orbit coupling was included in those tests."}, "notes": ["For the gap with spin–orbit coupling, each band edge is moved as the coupling moves it in r²SCAN.", "Excitons absorb light below this gap: in our calculations on halides by 0.1 eV in a network with a narrow gap, as in PbI₂, and by 0.5 to 2.3 eV where the gap is wide or the complexes are separate, as in NaCl, LiF and Cs₂TiBr₆."], "caution": "Some of these results are doubtful; see the notes after them.", "structure": {"cell": {"a": 5.43, "c": 10.141}, "sites": [["Cu", "2e", 0, 0, 0], ["Ga", "2b", 0.5, 0, 0.25], ["Cl", "8n", 0.2358, 0.2665, 0.6261]], "relaxed_in": "r²SCAN", "starting_structure": "a measured one from the Crystallography Open Database"}, "values": {"band_gap_eV": 4.53, "gap_type": "indirect, but nearly direct", "valence_top_at": "M", "conduction_bottom_at": "Γ", "least_direct_gap_eV": 4.56, "least_direct_gap_at": "Γ", "numerical_error_eV": 0.25, "quasiparticle_weight_at_valence_top": 0.7, "quasiparticle_weight_at_conduction_bottom": 0.82, "gap_between_the_same_states_in_r²SCAN_eV": 2.32, "gap_between_the_same_states_with_bare_exchange_eV": null, "band_gap_with_spin_orbit_eV": 4.48, "least_direct_gap_with_spin_orbit_eV": 4.5}, "ground_state": {"method": "r²SCAN", "program": "dft", "energy_above_hull_meV_per_atom": 0, "band_gap_eV": 2.32, "magnetic_order": "none"}, "notes_on_the_results": {"notes": ["Other k-points, in another valley or along a flat band, lie so near an edge in energy that whether the gap is direct is too close to tell. Taken at face value, the valence band is 0.04 eV lower at Γ than at M.", "On 18 k-points, with the screening and the empty bands cut off at 100 eV, G₀W₀'s gap is an unconverged 3.96 eV between the final edge states. Extrapolating the mesh, from 8 and 18 points, changes that by +0.01 eV. The DFT code's own correction for the incomplete basis, taken from two further runs on that finer mesh, one without it and one with it and with the program's own choice of bands and screening cutoff, changes it by +0.56 eV. An edge lies between the mesh's points, where the correction is interpolated. The numerical error is about ±0.25 eV, mostly from the basis. The basis's share of that error isn't measured for this crystal, but is taken as 40% of the correction, and at least 0.25 eV.", "An edge lies at a k-point that only the coarser mesh has, so the gap with bare exchange isn't given.", "The compact d levels of Cu converge very slowly with the basis in GW, so where they form a band edge, the gap rests on the DFT code's correction for that basis, and may be off by a few tenths of an eV.", "As is usual, this G₀W₀ takes only the self-energy's diagonal, and linearises the quasiparticle equation. The weights Z are from the runs without the basis correction.", "The DFT code gives the quasiparticle levels and their correction for the basis, and our own scripts extrapolate them in k-points and interpolate them onto a denser mesh of k-points."]}, "run_times": {"this_property": ["G₀W₀@r²SCAN quasiparticle energies with their ground state, 2 runs (12 atoms, 739 bands, 100 eV screening cutoff): 39 s (8 k-points) and 83 s (18 k-points) on 4 vCPUs (Intel Xeon).", "r²SCAN single point with band energies (12 atoms, 36 k-points, bands at 5 k-points): 10 s on 4 vCPUs (Intel Xeon).", "G₀W₀@r²SCAN quasiparticle energies without the basis correction, with their ground state (12 atoms, 18 k-points, 739 bands, 100 eV screening cutoff): 60 s on 4 vCPUs (Intel Xeon).", "G₀W₀@r²SCAN quasiparticle energies with the basis correction, with their ground state (12 atoms, 18 k-points, 434 bands, 101 eV screening cutoff): 52 s on 4 vCPUs (Intel Xeon).", "r²SCAN+SOC single point with band energies (12 atoms, 36 k-points, with a search for the band edges over many further k-points): 22 s on 16 vCPUs (Intel Xeon).", "Together these used 22 vCPU-minutes."]}}